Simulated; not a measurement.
{"formula": "Li3PrPm2Se6", "space_group": "C2/m", "property": "effective masses", "method": {"name": "r²SCAN without spin–orbit coupling or phonons, as the bare bands' conductivity masses, averaged over each edge's carriers at 300 K", "program": "Our DFT code and BoltzTraP2 26.3.1", "known_error": "We have no test with 4f electrons in the core, and in our tests against HSE06 with spin–orbit coupling, r²SCAN's mean masses were 8% off for the electrons of 12 semiconductors and 13% off for the holes of nine, which were mostly too light."}, "notes": ["A carrier's mass is the harmonic mean over directions.", "The distance to the next band is the least at one k-point, among the states within 0.1 eV of the edge.", "Real 4f levels, which are left out, can lie within the gap, and then take the place of a band edge.", "Coordinates of k are in the reciprocal axes of the conventional cell.", "The remaining notes are on the crystal's structure and ground state.", "Pr and Pm are calculated as trivalent, with their 4f electrons held in the core, so those moments and levels are left out. Their PAW files are pslibrary's, regenerated with an added f projector that was set by agreement with VASP.", "The gap in r²SCAN is typically 20 to 30% too narrow, by our tests."], "caution": "Some of these results are doubtful; see the notes after them.", "structure": {"cell": {"a": 7.258, "b": 12.576, "c": 6.971, "beta": 110.29}, "sites": [["Li", "2a", 0, 0, 0], ["Li", "4g", 0, 0.3316, 0], ["Pr", "2d", 0, 0.5, 0.5], ["Pm", "4h", 0, 0.1666, 0.5], ["Se", "4i", 0.2488, 0, 0.7582], ["Se", "8j", 0.2458, 0.1686, 0.2427]], "relaxed_in": "r²SCAN", "starting_structure": "a calculated one from the Alexandria database"}, "values": {"electron_mass_mₑ": 0.44, "electron_masses_by_direction_mₑ": {"along a": 0.42, "along b": 0.42, "normal to the ab plane": 0.5}, "electron_density_of_states_mass_mₑ": 1.1, "effective_density_of_conduction_states_at_300_K_per_cm3": 3e+19, "conduction_bottom_at": "zone-boundary point k = (0.5, 0.5, −0.5)", "distance_to_the_next_conduction_band_eV": 0.55, "hole_mass_mₑ": 0.74, "hole_masses_by_direction_mₑ": {"normal to the ab plane": 0.34, "along b": 1.9, "along a": 1.9}, "hole_density_of_states_mass_mₑ": 1.4, "effective_density_of_valence_states_at_300_K_per_cm3": 4.3e+19, "valence_top_at": "Γ", "distance_to_the_next_valence_band_eV": 0.16}, "ground_state": {"method": "r²SCAN", "program": "our DFT code", "energy_above_hull_meV_per_atom": 5, "magnetic_order_without_4f_moments": "none"}, "notes_on_the_results": {"notes": ["HSE06 puts the conduction bottom at zone-boundary point k = (0, 1, 0), so the electrons' masses may differ from these."]}, "run_times": {"this_property": ["Our DFT code, r²SCAN single point with band energies, 6 runs (12 atoms, 36 k-points): from 7 s (bands at 135 k-points) to 17 s (bands at 320 k-points) on 16 vCPUs, summing to 74 s.", "BoltzTraP2, band interpolation and Boltzmann transport (12 atoms, 6 bands, 705 irreducible k-points): 25 s on 4 vCPUs (Intel Xeon).", "Together these used 21 vCPU-minutes."]}}